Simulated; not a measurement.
{"material": "amorphous SiO₂/largely crystalline HfO₂ with an oxide layer of 50% La and 50% Sc", "family": "dipole layers between amorphous silica and largely crystalline hafnia", "design": {"dopant": "La", "codopant": "Sc", "share": 50}, "added_cations_1e14_per_cm2": {"La": 3.63, "Sc": 3.63}, "method": "Learned potentials made this structure. NEP89 quenched the two films, and PET-MAD relaxed them, and then, with every mass set to 25 u, melted the middle of the stack at 5000 K, held it at 3200 K for 4.5 ps, cooled it to 1400 K in 9 ps and then to 100 K, and relaxed it. r²SCAN at 500 eV (PAW, Γ point, dipole correction) then relaxed it for up to 12 steps, towards 0.12 eV/Å. Atoms tagged 0 stayed where the potentials put them, and those tagged 2 moved as one body. The undoped stacks' and crystalline oxides' values were calculated beforehand in the DFT code, with the same PAW files. A threshold shift is the vacuum step of a blank, which is the same stack with a layer of HfO₂, less this stack's.", "check_against_measurements": "This method missed its check: for six elements, differences between mean shifts were 0.32 V off, where 0.25 was allowed and predicting no change gives 0.44. That supports a large change's direction, and not its size. The other quantities are unchecked. Measured with Sc alone, in other stacks: −0.05 V for a whole film of its oxide, with fixed charge taken out (Adachi et al., ECS Transactions 11(4), 157, 2007).", "limits": "There is no silicon channel, gate metal or fixed charge, and the layer was put at the interface by hand. The potentials have no explicit long-range electrostatics. PET-MAD's energies favour large dipoles more than r²SCAN's do, so it probably exaggerates differences between layers. The slab's free faces can set its gap. The melt's height is fixed by an assumed volume for each oxide, which the added thickness mostly repeats.", "note": "This is one small glass. Its step scatters from glass to glass by 0.6 to 1.2 V, depending on the layer, so only the mean of many is a prediction. A state's shares are as the DFT code divides it among the atoms, and another division would give other shares.", "zero_of_the_shifts": "The blank only adds HfO₂ to HfO₂, which should shift nothing, yet its vacuum step lies 0.26 ± 0.05 V from that of the stack with no layer, for an unknown cause. So the zero of these shifts is unsure by about that much, and those from the blank were mostly more negative than the measured ones.", "threshold_shift_of_all_cells_V": {"mean": -0.437, "standard_error": 0.065, "cells": 128, "mean_from_the_stack_with_no_layer": -0.172}, "r2SCAN": {"vacuum_step_hafnia_less_silica_eV": -1.515, "slab_gap_eV": 3.745, "highest_filled_state_shares": {"Si": 0.03, "O": 0.95, "Hf": 0.0, "Sc": 0.01, "La": 0.01}, "lowest_empty_state_shares": {"Si": 0.0, "O": 0.41, "Hf": 0.35, "Sc": 0.01, "La": 0.23}, "threshold_shift_V": -0.269, "largest_force_left_eV_per_angstrom": 0.071, "dopants": {"La": {"effective_coordination_number": 5.19, "oxygen_bond_angstrom": 2.431, "share_of_its_oxygens_on_Si": 0.39, "share_of_its_oxygens_on_Hf": 0.65}, "Sc": {"effective_coordination_number": 4.58, "oxygen_bond_angstrom": 2.046, "share_of_its_oxygens_on_Si": 0.33, "share_of_its_oxygens_on_Hf": 0.72}}, "Si_O_Si_bridges": 42, "oxygens_on_one_Si": 12, "O_O_bonds": 0}, "structure_from_the_learned_potentials": {"cell_angstrom": [10.5, 10.5, 29.0], "elements": "Si Si Si O O Si O Si O O O O O Si O Si O Si O O O Si O O Si O O O O O Si Si Si O Si Si O Si O O O O Si O Si O O O O O Si Si O O O Si Si O O O Si O O Si O O O O O O O O O O Hf O Hf Hf Hf O O Hf O O O O O O Hf Hf O Hf Hf O O Hf Hf O O Hf Hf Hf O O O Hf O Hf O Hf Hf O O O O O Hf O O Hf O O O O O O O O O O Hf O O O O O Hf O O Hf O O O Hf O Sc La O O O O La O O O O O La O O Sc Sc Sc La", "tags": "01111111100001010101110111110010001100111110011111000000000100001001011121112222112112211221212212122121211122121112112211112121121122212122222111111111111111111111", "positions_angstrom": [[6.223, 4.49, 6.456], [5.829, 4.678, 9.319], [8.635, 2.486, 10.902], [4.899, 4.858, 12.491], [7.484, 2.217, 16.039], [1.312, 4.868, 11.059], [0.904, 4.887, 9.482], [0.635, 7.554, 15.08], [9.772, 8.04, 15.82], [4.187, 0.811, 5.806], [7.568, 8.087, 5.908], [6.368, 3.982, 7.984], [7.666, 4.291, 5.708], [7.08, 9.8, 12.433], [9.73, 7.758, 7.389], [4.668, 0.809, 11.913], [4.166, 2.169, 8.0], [3.988, 5.904, 13.453], [9.373, 4.705, 7.643], [9.507, 1.641, 11.954], [6.272, 8.632, 13.192], [3.816, 8.393, 11.54], [4.89, 8.663, 6.261], [2.82, 4.905, 13.913], [0.082, 7.388, 12.201], [4.707, 5.862, 8.99], [9.202, 6.692, 12.481], [6.767, 5.833, 10.116], [3.679, 10.112, 8.099], [10.27, 10.38, 7.116], [7.399, 0.002, 9.391], [9.988, 9.17, 8.13], [6.169, 7.696, 6.716], [6.127, 0.39, 8.281], [5.741, 7.028, 9.538], [4.229, 3.756, 11.47], [9.416, 6.224, 5.359], [9.2, 7.764, 5.854], [9.555, 3.269, 9.832], [2.858, 4.347, 10.975], [8.49, 9.994, 13.205], [10.457, 8.644, 11.164], [1.25, 9.329, 10.349], [8.571, 9.499, 8.807], [10.389, 3.931, 8.655], [5.093, 7.947, 10.674], [7.848, 1.454, 9.883], [7.652, 3.515, 11.636], [1.216, 6.395, 11.602], [3.902, 9.889, 12.319], [9.216, 4.729, 6.013], [3.746, 9.859, 6.479], [6.428, 7.874, 8.34], [5.076, 3.48, 5.851], [2.205, 9.547, 5.939], [0.645, 10.102, 5.783], [0.906, 2.618, 6.114], [0.977, 9.071, 8.75], [0.717, 1.18, 5.311], [5.245, 3.515, 10.267], [3.995, 2.358, 6.38], [5.842, 6.102, 6.418], [2.51, 2.918, 5.988], [4.596, 0.791, 8.762], [4.485, 0.862, 10.338], [0.59, 2.769, 7.734], [10.373, 3.712, 5.437], [2.603, 8.461, 10.537], [10.183, 8.895, 5.088], [0.06, 3.277, 16.19], [7.051, 9.689, 10.792], [0.619, 3.993, 12.205], [9.774, 4.529, 22.09], [1.995, 8.047, 15.882], [8.519, 6.88, 17.03], [0.426, 3.133, 19.517], [1.025, 0.394, 22.383], [6.274, 8.302, 23.48], [2.77, 3.056, 23.482], [6.274, 9.776, 22.091], [0.59, 5.958, 15.037], [9.57, 4.604, 19.524], [6.273, 1.804, 21.897], [9.316, 5.088, 17.658], [8.023, 5.708, 20.324], [4.522, 1.759, 23.855], [1.023, 1.764, 23.855], [5.221, 2.932, 18.522], [6.453, 1.871, 19.782], [9.773, 3.058, 23.482], [2.775, 9.779, 22.096], [9.808, 1.433, 19.567], [6.27, 3.054, 23.482], [0.18, 0.461, 14.853], [1.024, 7.012, 23.856], [9.776, 8.307, 23.484], [0.656, 4.156, 14.208], [2.774, 1.806, 21.897], [8.235, 2.981, 19.471], [4.523, 0.392, 22.382], [4.521, 5.641, 22.375], [5.64, 1.855, 16.598], [6.276, 7.052, 21.893], [5.03, 6.371, 14.554], [8.019, 1.759, 23.853], [0.987, 1.586, 16.329], [4.482, 0.678, 20.207], [2.807, 0.102, 19.27], [8.024, 7.009, 23.849], [1.023, 5.646, 22.379], [5.881, 9.271, 17.841], [1.019, 4.206, 23.909], [6.697, 6.172, 17.955], [7.55, 5.656, 15.64], [0.784, 5.847, 20.158], [4.522, 4.2, 23.903], [0.347, 7.798, 20.078], [4.9, 7.802, 16.662], [9.779, 1.808, 21.898], [2.774, 8.305, 23.482], [6.094, 0.68, 12.637], [6.402, 0.685, 18.208], [0.898, 0.2, 20.201], [8.068, 0.552, 20.275], [8.022, 4.202, 23.904], [2.344, 1.563, 17.982], [9.776, 9.779, 22.095], [3.765, 9.714, 17.728], [4.575, 5.422, 20.252], [6.272, 4.526, 22.09], [3.058, 7.699, 17.523], [4.221, 1.255, 15.229], [4.525, 7.007, 23.849], [2.772, 7.056, 21.895], [9.784, 7.058, 21.896], [9.985, 0.89, 17.624], [8.022, 5.641, 22.378], [5.5, 8.269, 19.488], [2.77, 4.528, 22.094], [8.023, 0.391, 22.382], [4.526, 9.449, 23.907], [8.022, 9.451, 23.908], [1.026, 9.454, 23.912], [6.171, 6.479, 19.824], [4.093, 2.329, 12.361], [5.465, 5.679, 16.392], [4.626, 9.219, 14.686], [6.14, 10.302, 15.918], [2.019, 8.467, 19.135], [3.58, 7.329, 12.743], [0.688, 8.173, 13.549], [7.558, 5.302, 12.962], [1.304, 0.21, 11.133], [7.661, 8.665, 17.252], [1.899, 2.583, 14.718], [3.475, 5.747, 17.656], [9.154, 4.032, 14.159], [3.127, 3.98, 19.149], [5.021, 3.728, 15.845], [9.619, 7.572, 18.728], [10.406, 0.177, 12.69], [8.62, 3.859, 16.033], [3.77, 2.984, 14.447], [8.549, 10.346, 15.743]]}, "structure_after_r2SCAN": {"cell_angstrom": [10.5, 10.5, 29.0], "elements": "Si Si Si O O Si O Si O O O O O Si O Si O Si O O O Si O O Si O O O O O Si Si Si O Si Si O Si O O O O Si O Si O O O O O Si Si O O O Si Si O O O Si O O Si O O O O O O O O O O Hf O Hf Hf Hf O O Hf O O O O O O Hf Hf O Hf Hf O O Hf Hf O O Hf Hf Hf O O O Hf O Hf O Hf Hf O O O O O Hf O O Hf O O O O O O O O O O Hf O O O O O Hf O O Hf O O O Hf O Sc La O O O O La O O O O O La O O Sc Sc Sc La", "tags": "01111111100001010101110111110010001100111110011111000000000100001001011121112222112112211221212212122121211122121112112211112121121122212122222111111111111111111111", "positions_angstrom": [[6.223, 4.49, 6.456], [5.822, 4.65, 9.324], [8.631, 2.458, 10.889], [4.909, 4.795, 12.418], [7.455, 1.964, 15.998], [1.322, 4.8, 11.048], [0.904, 4.874, 9.478], [0.611, 7.374, 15.06], [9.74, 7.838, 15.803], [4.187, 0.811, 5.806], [7.568, 8.087, 5.908], [6.368, 3.982, 7.984], [7.666, 4.291, 5.708], [7.06, 9.727, 12.406], [9.73, 7.758, 7.389], [4.656, 0.731, 11.91], [4.166, 2.169, 8.0], [3.979, 5.786, 13.401], [9.373, 4.705, 7.643], [9.493, 1.602, 11.941], [6.251, 8.546, 13.142], [3.806, 8.32, 11.523], [4.89, 8.663, 6.261], [2.832, 4.77, 13.872], [0.078, 7.314, 12.18], [4.704, 5.836, 8.984], [9.184, 6.642, 12.441], [6.767, 5.807, 10.106], [3.679, 10.112, 8.099], [10.27, 10.38, 7.116], [7.388, -0.014, 9.383], [9.988, 9.17, 8.13], [6.169, 7.696, 6.716], [6.127, 0.39, 8.281], [5.744, 7.001, 9.523], [4.226, 3.672, 11.438], [9.416, 6.224, 5.359], [9.2, 7.764, 5.854], [9.553, 3.247, 9.822], [2.86, 4.267, 10.942], [8.471, 9.9, 13.177], [10.472, 8.592, 11.166], [1.253, 9.294, 10.349], [8.571, 9.499, 8.807], [10.389, 3.931, 8.655], [5.088, 7.917, 10.653], [7.834, 1.432, 9.883], [7.636, 3.485, 11.606], [1.216, 6.32, 11.6], [3.892, 9.808, 12.309], [9.216, 4.729, 6.013], [3.746, 9.859, 6.479], [6.428, 7.874, 8.34], [5.076, 3.48, 5.851], [2.205, 9.547, 5.939], [0.645, 10.102, 5.783], [0.906, 2.618, 6.114], [0.977, 9.071, 8.75], [0.717, 1.18, 5.311], [5.243, 3.454, 10.231], [3.995, 2.358, 6.38], [5.842, 6.102, 6.418], [2.51, 2.918, 5.988], [4.596, 0.791, 8.762], [4.468, 0.808, 10.338], [0.59, 2.769, 7.734], [10.373, 3.712, 5.437], [2.589, 8.402, 10.528], [10.183, 8.895, 5.088], [-0.023, 3.054, 16.135], [7.043, 9.646, 10.766], [0.636, 3.9, 12.177], [9.728, 4.161, 22.031], [1.968, 7.85, 15.865], [8.492, 6.639, 16.998], [0.375, 2.827, 19.448], [0.979, 0.026, 22.324], [6.228, 7.935, 23.42], [2.724, 2.688, 23.423], [6.228, 9.409, 22.031], [0.565, 5.776, 15.016], [9.516, 4.298, 19.456], [6.228, 1.436, 21.838], [9.244, 4.813, 17.602], [7.971, 5.384, 20.268], [4.476, 1.392, 23.796], [0.978, 1.397, 23.796], [5.163, 2.617, 18.492], [6.421, 1.577, 19.741], [9.728, 2.69, 23.423], [2.729, 9.411, 22.037], [9.762, 1.121, 19.522], [6.225, 2.687, 23.422], [0.168, 0.295, 14.808], [0.978, 6.645, 23.796], [9.731, 7.939, 23.425], [0.621, 3.988, 14.176], [2.728, 1.439, 21.837], [8.198, 2.673, 19.442], [4.478, 0.025, 22.322], [4.476, 5.273, 22.316], [5.614, 1.603, 16.563], [6.231, 6.685, 21.834], [5.029, 6.236, 14.502], [7.974, 1.392, 23.794], [0.941, 1.392, 16.292], [4.456, 0.327, 20.152], [2.766, -0.174, 19.219], [7.979, 6.642, 23.79], [0.977, 5.278, 22.32], [5.848, 9.013, 17.835], [0.974, 3.839, 23.849], [6.673, 5.899, 17.905], [7.514, 5.476, 15.571], [0.752, 5.507, 20.1], [4.476, 3.833, 23.844], [0.341, 7.475, 20.056], [4.872, 7.564, 16.638], [9.734, 1.441, 21.839], [2.729, 7.937, 23.423], [6.091, 0.61, 12.614], [6.408, 0.424, 18.156], [0.846, -0.107, 20.149], [8.025, 0.22, 20.221], [7.976, 3.834, 23.845], [2.32, 1.322, 17.953], [9.73, 9.411, 22.036], [3.727, 9.469, 17.688], [4.541, 5.08, 20.203], [6.227, 4.158, 22.031], [3.032, 7.452, 17.49], [4.218, 1.065, 15.154], [4.479, 6.64, 23.789], [2.727, 6.688, 21.836], [9.738, 6.691, 21.837], [9.959, 0.624, 17.567], [7.977, 5.273, 22.318], [5.421, 7.944, 19.435], [2.725, 4.161, 22.034], [7.978, 0.023, 22.323], [4.48, 9.082, 23.848], [7.976, 9.083, 23.848], [0.98, 9.087, 23.853], [6.114, 6.165, 19.772], [4.09, 2.258, 12.349], [5.448, 5.481, 16.33], [4.58, 9.008, 14.658], [6.098, 10.049, 15.913], [1.988, 8.174, 19.102], [3.572, 7.227, 12.708], [0.681, 8.032, 13.556], [7.539, 5.259, 12.946], [1.314, 0.162, 11.153], [7.639, 8.412, 17.271], [1.893, 2.448, 14.747], [3.422, 5.5, 17.602], [9.126, 3.889, 14.096], [3.022, 3.699, 19.061], [5.033, 3.521, 15.838], [9.62, 7.257, 18.701], [10.366, 0.104, 12.658], [8.552, 3.636, 15.949], [3.758, 2.832, 14.445], [8.516, 10.115, 15.735]]}, "run_times": ["melt and quench of 2 cells with the learned potential PET-MAD, 64 runs (164 atoms): 2,180 to 5,998 s each on 4 vCPUs (AMD EPYC, Intel Xeon).", "r²SCAN relaxation, 128 runs (164 atoms): 141 to 934 s each on 16 vCPUs (AMD EPYC, Intel Xeon).", "HSE06 single point, 4 runs (164 atoms): 595 to 769 s each on 16 vCPUs (AMD EPYC, Intel Xeon)."]}